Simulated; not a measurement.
{"formula": "Y2Ni3AlSi4", "space_group": "P-4m2", "property": "plasma frequency and Fermi velocity", "method": {"name": "r²SCAN", "program": "The DFT code and BoltzTraP2 26.3.1", "known_error": "In our tests on 28 metals, its plasma frequencies missed the measured ones by 13% in the median and were mostly too high, most of all in the magnets Fe and FeSn, at 1.7 and 2.6 times the measured."}, "notes": ["BoltzTraP2 interpolated the bands from 355 irreducible k-points. The sums over the Fermi surface are at 300 K, without spin–orbit coupling. The plasma frequency is Drude's, unscreened. All electrons are taken to have one mean free path λ, which isn't calculated. Correlations that make electrons heavier are left out."], "structure": {"cell": {"a": 3.918, "c": 9.936}, "sites": [["Y", "2g", 0, 0.5, 0.261], ["Ni", "1a", 0, 0, 0], ["Ni", "2g", 0, 0.5, 0.6211], ["Al", "1b", 0.5, 0.5, 0], ["Si", "1c", 0.5, 0.5, 0.5], ["Si", "1d", 0, 0, 0.5], ["Si", "2g", 0, 0.5, 0.8506]], "relaxed_in": "r²SCAN", "starting_structure": "a calculated one from the Alexandria database"}, "values": {"plasma_frequency_eV": 4.53, "rms_fermi_velocity_1e5_m_per_s": 6.17, "resistivity_times_mean_free_path_1e-16_ohm_m2": 15.7, "lowest_plasma_frequency_eV": 2.69, "highest_plasma_frequency_eV": 5.22, "resistivity_times_mean_free_path_along_best_axis_1e-16_ohm_m2": 12.1, "resistivity_times_mean_free_path_along_worst_axis_1e-16_ohm_m2": 37.3}, "ground_state": {"method": "r²SCAN", "program": "dft", "energy_above_hull_meV_per_atom": 14, "magnetic_order": "none"}, "notes_on_the_results": {"notes": ["The plasma frequency is 5.22 eV in the ab plane and 2.69 along c, with a root mean square of 4.53. On their own k-mesh, these sums have 0.32 states per eV and atom at the Fermi level.", "The resistivity times λ is 12.1 × 10⁻¹⁶ Ω m² in the ab plane and 37.3 along c, with a harmonic mean of 15.7."]}, "run_times": {"this_property": ["r²SCAN single point with band energies (10 atoms, 294 k-points, bands at 60 k-points): 12 s on 4 vCPUs (AMD EPYC).", "r²SCAN single point with band energies, 4 runs (10 atoms, 294 k-points): from 10 s (bands at 140 k-points) to 17 s (bands at 320 k-points) on 16 vCPUs (AMD EPYC), summing to 57 s.", "BoltzTraP2, band interpolation and Boltzmann transport, 3 runs (10 atoms, 5 bands): from 5 s (355 irreducible k-points) to 6 s (140 irreducible k-points) on 4 vCPUs (AMD EPYC), summing to 17 s.", "Together these used 17 vCPU-minutes."]}}